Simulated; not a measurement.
{"series": "Se on F's site in different crystals", "what_changes": "the host, in order of its band gap", "about": "These values are gathered from the members' own records, and the series may have further members that aren't given here. A pair of members is compared in the methods that have both. The methods disagree on it if two put it in opposite orders, each by more than any stated margin, and it's otherwise too close to tell if one is within that margin. Signs are counted likewise. A percentage is null where the mean size is within the margin. Agreement between methods doesn't show that they're right.", "quantities": [{"quantity": "the donor level, at which it stops being positive, in eV below the conduction-band bottom", "methods_and_checks": ["Each member is one guest atom in a supercell at one k-point, corrected for the cell's size, and usually by a larger cell in r²SCAN, which in narrow gaps has four. With VASP its structures were searched for in PBEsol and relaxed in r²SCAN, with rVV10 where that is named. The hybrids HSE06 and DD-RSH-CAM, in our DFT code, start mainly from those and from each other's, and r²SCAN's levels are set against HSE06's band edges, so the three aren't independent. Spin–orbit coupling is left out. Where an element has several sites, members may be on different ones. A value that isn't settled is left out, and the members' own records have further doubts. On 104 measured levels r²SCAN was 14% of the gap off on average, which passed our mark. It missed on 3d metals on a site and in Ge. On 105 measured levels HSE06 was 13% of the gap off on average, which passed our mark. It missed on 3d metals on a site, on interstitials and in Ge. On 98 measured levels DD-RSH-CAM was 16% of the gap off on average, which passed our mark. It missed on 3d metals on a site, on interstitials, in Ge, on single acceptors, on interstitial hydrogen and on 3d metals. The tests of the method as it's run here weren't blind: the calculation, and our rules for which values count, were refined after results on those cases had been seen, though nothing was fitted to them. In earlier blind tests against measurement, all three passed our mark on hydrogen and missed it on single donors, and r²SCAN passed it on 3d metals and missed it on single acceptors. A level in the gap is never negative, so the tally of signs says nothing here."], "members": [{"member": "YOF (R-3m)", "note": "It is (+1/−1) in each method.", "r²SCAN": 4.08, "HSE06": 4.01, "DD-RSH-CAM": 4.74}, {"member": "CaF2 (Fm-3m)", "r²SCAN": 5.4, "HSE06": 5.18, "DD-RSH-CAM": 6.5}, {"member": "MgF2 (P4_2/mnm)", "r²SCAN": 5.64, "HSE06": 5.64, "DD-RSH-CAM": 7.15}, {"member": "AlF3 (R-3c)", "r²SCAN": 6.21, "HSE06": 6.15, "DD-RSH-CAM": 8.1}], "agreement": {"margin": 0.05, "all methods": {"on_each_member's_sign": {"agree": 4, "disagree": 0}, "on_each_pair's_order": {"agree": 6, "disagree": 0}}, "HSE06 against r²SCAN": {"on_each_member's_sign": {"agree": 4, "disagree": 0}, "on_each_pair's_order": {"agree": 6, "disagree": 0}, "mean_difference": -0.0875, "mean_absolute_difference_as_percent_of_the_mean_size": 1.6, "mean_absolute_difference_in_changes_between_members_as_percent_of_their_mean_size": 10.1}, "DD-RSH-CAM against r²SCAN": {"on_each_member's_sign": {"agree": 4, "disagree": 0}, "on_each_pair's_order": {"agree": 6, "disagree": 0}, "mean_difference": 1.29, "mean_absolute_difference_as_percent_of_the_mean_size": 24.2, "mean_absolute_difference_in_changes_between_members_as_percent_of_their_mean_size": 61.8}}}, {"quantity": "the acceptor level, at which it turns negative, in eV above the valence-band top", "methods_and_checks": ["Each member is one guest atom in a supercell at one k-point, corrected for the cell's size, and usually by a larger cell in r²SCAN, which in narrow gaps has four. With VASP its structures were searched for in PBEsol and relaxed in r²SCAN, with rVV10 where that is named. The hybrids HSE06 and DD-RSH-CAM, in our DFT code, start mainly from those and from each other's, and r²SCAN's levels are set against HSE06's band edges, so the three aren't independent. Spin–orbit coupling is left out. Where an element has several sites, members may be on different ones. A value that isn't settled is left out, and the members' own records have further doubts. On 104 measured levels r²SCAN was 14% of the gap off on average, which passed our mark. It missed on 3d metals on a site and in Ge. On 105 measured levels HSE06 was 13% of the gap off on average, which passed our mark. It missed on 3d metals on a site, on interstitials and in Ge. On 98 measured levels DD-RSH-CAM was 16% of the gap off on average, which passed our mark. It missed on 3d metals on a site, on interstitials, in Ge, on single acceptors, on interstitial hydrogen and on 3d metals. The tests of the method as it's run here weren't blind: the calculation, and our rules for which values count, were refined after results on those cases had been seen, though nothing was fitted to them. In earlier blind tests against measurement, all three passed our mark on hydrogen and missed it on single donors, and r²SCAN passed it on 3d metals and missed it on single acceptors. A level in the gap is never negative, so the tally of signs says nothing here."], "members": [{"member": "YOF (R-3m)", "note": "It is (+1/−1) in each method.", "r²SCAN": 2.56, "HSE06": 2.63, "DD-RSH-CAM": 3.79}, {"member": "CaF2 (Fm-3m)", "r²SCAN": 5.11, "HSE06": 5.09, "DD-RSH-CAM": 7.86}, {"member": "MgF2 (P4_2/mnm)", "r²SCAN": 5.85, "HSE06": 5.84, "DD-RSH-CAM": 9.27}, {"member": "AlF3 (R-3c)", "r²SCAN": 6.8, "HSE06": 6.73, "DD-RSH-CAM": 10.06}], "agreement": {"margin": 0.05, "all methods": {"on_each_member's_sign": {"agree": 4, "disagree": 0}, "on_each_pair's_order": {"agree": 6, "disagree": 0}}, "HSE06 against r²SCAN": {"on_each_member's_sign": {"agree": 4, "disagree": 0}, "on_each_pair's_order": {"agree": 6, "disagree": 0}, "mean_difference": -0.0075, "mean_absolute_difference_as_percent_of_the_mean_size": 0.8, "mean_absolute_difference_in_changes_between_members_as_percent_of_their_mean_size": 3.2}, "DD-RSH-CAM against r²SCAN": {"on_each_member's_sign": {"agree": 4, "disagree": 0}, "on_each_pair's_order": {"agree": 6, "disagree": 0}, "mean_difference": 2.67, "mean_absolute_difference_as_percent_of_the_mean_size": 52.5, "mean_absolute_difference_in_changes_between_members_as_percent_of_their_mean_size": 52.6}}}, {"quantity": "formation energy from the elements at 0 K, with the Fermi level in mid-gap, in eV", "methods_and_checks": ["The guest comes from its element at 0 K, and any atom that it replaces returns to its own, so no compound limits their chemical potentials. The Fermi level is in the middle of HSE06's gap, and each method has its own lowest charge there. The elements have r²SCAN's structures and magnetic orders in each method, but for weak moments and moves worth under 0.05 eV, and any change that r²SCAN found in a larger supercell is added in each. Unless it's noted otherwise, the r²SCAN and rev-vdW-DF2 values are VASP's, shifted by our DFT code's difference from it on single points in r²SCAN. The HSE06 value comes from the same code and supercells as its levels, with no dispersion forces. The rev-vdW-DF2 value comes from single points in VASP on r²SCAN's structures and spins, at each charge within 0.5 eV of the lowest in r²SCAN. HSE06's and rev-vdW-DF2's formation energies haven't been checked against measurements."], "members": [{"member": "YOF (R-3m)", "r²SCAN": 7.89, "HSE06": 7.68, "rev-vdW-DF2": 7.67}, {"member": "CaF2 (Fm-3m)", "r²SCAN": 8.29, "HSE06": 8.29, "rev-vdW-DF2": 8.18}, {"member": "MgF2 (P4_2/mnm)", "r²SCAN": 8.22, "HSE06": 8.19, "rev-vdW-DF2": 8.36}, {"member": "AlF3 (R-3c)", "r²SCAN": 7.87, "HSE06": 7.85, "rev-vdW-DF2": 7.68}], "agreement": {"margin": 0.1, "all methods": {"on_each_member's_sign": {"agree": 4, "disagree": 0}, "on_each_pair's_order": {"agree": 4, "disagree": 0, "too_close_to_tell": 2}}, "HSE06 against r²SCAN": {"on_each_member's_sign": {"agree": 4, "disagree": 0}, "on_each_pair's_order": {"agree": 4, "disagree": 0, "too_close_to_tell": 2}, "mean_difference": -0.065, "mean_absolute_difference_as_percent_of_the_mean_size": 0.8, "mean_absolute_difference_in_changes_between_members_as_percent_of_their_mean_size": 40.3}, "rev-vdW-DF2 against r²SCAN": {"on_each_member's_sign": {"agree": 4, "disagree": 0}, "on_each_pair's_order": {"agree": 4, "disagree": 0, "too_close_to_tell": 2}, "mean_difference": -0.095, "mean_absolute_difference_as_percent_of_the_mean_size": 2.0, "mean_absolute_difference_in_changes_between_members_as_percent_of_their_mean_size": 73.0}}}]}